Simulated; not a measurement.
{"formula": "Tl4CdI6", "space_group": "P4/mnc", "property": "relaxed structure and ground state", "method": {"name": "optB86b-vdW", "program": "VASP 6.6.1", "in_general": "The crystal is relaxed with density functional theory in VASP, a plane-wave PAW code, using optB86b-vdW, a nonlocal van der Waals functional, with spin. DFT starts from a learned potential's guess (PET-MAD or PET-OMat) where that lies near the starting structure, and from the starting structure too where the guess goes far. A few collinear magnetic orders are tried wherever a moment survives, and the relaxation keeps the starting symmetry unless such an order lowers it. All this is at 0 K, for perfectly ordered crystals, without zero-point energy, spin–orbit coupling or a Hubbard U. VASP gives the energies, forces and stresses, and our own optimiser moves the atoms and the cell, with the stress corrected for the finite cutoff.", "caveats": ["Spin–orbit coupling, which is left out, may narrow this gap. In our tests on 202 insulators with thallium, pooled over methods from PBE and r²SCAN to hybrids and G₀W₀, it took 0.15 eV off the gap in the median, and up to 1.0."]}, "structure": {"cell": {"a": 9.143, "c": 9.655}, "sites": [["Tl", "8g", 0.1471, 0.6471, 0.25], ["Cd", "2a", 0, 0, 0], ["I", "4e", 0, 0, 0.2954], ["I", "8h", 0.14, 0.314, 0]], "relaxed_in": "optB86b-vdW", "starting_structure": "a measured one from the Crystallography Open Database", "before_relaxation": {"space_group": "P4/mnc", "cell": {"a": 9.229, "c": 9.605}, "sites": [["Tl", "8g", 0.1466, 0.6466, 0.25], ["Cd", "2a", 0, 0, 0], ["I", "4e", 0, 0, 0.289], ["I", "8h", 0.1411, 0.3157, 0]]}}, "values": {"volume_Å3_per_atom": 36.69, "density_g_per_cm3": 6.96, "formation_energy_eV_per_atom": -0.635, "band_gap_eV": 1.95, "least_direct_gap_eV": 1.95, "magnetic_order": "none"}, "measured": ["Measured at an unlisted temperature: a = 9.229 Å and c = 9.605 Å (Wang et al., Crystal Growth & Design, 2014; COD 4510234). The relaxed volume is 1.3% smaller. In the measured cell, the relaxed fractional coordinates put every atom within 0.07 Å of its measured place."], "notes_on_the_results": {"notes": ["Relaxed Tl₄CdI₆: space group P4/mnc, 22 atoms in the primitive cell, 36.69 Å³ per atom, 6.96 g/cm³", "Neighbours: Tl has 8 I at 3.46 to 3.89 Å and 1 Tl at 3.80 Å. Cd has 6 I (2 at 2.85 and 4 at 3.14 Å) [CdI₆ octahedron, uneven bonds]. I1 has 1 Cd at 2.85 Å and 4 Tl at 3.52 Å. I2 has 1 Cd at 3.14 Å and 6 Tl (2 at 3.46, 2 at 3.58 and 2 at 3.89 Å).", "Formation energy: −0.635 eV per atom, from hcp Tl (space group P6_3/mmc), hcp Cd (space group P6_3/mmc) and solid I₂ (space group Cmce).", "Magnetism: no moments survive from a start with parallel spins.", "Band gap (optB86b-vdW): 1.95 eV, direct, at Γ. Spin–orbit coupling, which is left out, may narrow this gap. In our tests on 202 insulators with thallium, pooled over methods from PBE and r²SCAN to hybrids and G₀W₀, it took 0.15 eV off the gap in the median, and up to 1.0."]}, "run_times": {"this_calculation": ["VASP, optB86b-vdW single point (22 atoms, 8 k-points, spin-polarised, light settings): 2.9 min on 32 vCPUs (Intel Xeon).", "The learned potential PET-OMat, finite-difference Hessian to precondition DFT's relaxation, 2 runs (22 atoms): 9 to 10 s each on 4 vCPUs (Intel Xeon).", "VASP, optB86b-vdW relaxation, 2 runs (22 atoms): 5.2 min (36 k-points, 3 steps) and 14 min (8 k-points, 8 steps) on 32 vCPUs.", "VASP, optB86b-vdW single point with band energies (22 atoms, 3×3×3 k-mesh, bands at 57 k-points): 6.5 min on 32 vCPUs (AMD EPYC).", "Together these used 15 vCPU-hours."]}}